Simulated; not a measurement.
{"formula": "CrGe2F6", "space_group": "C2/c", "property": "orbital make-up of the electronic states", "method": {"name": "r²SCAN+U+rVV10 (U = 1 eV on Cr), with Löwdin's projections of the states", "program": "our DFT code", "known_error": "In our tests on eleven compounds of Cr to Ni, VASP's U, which acts on other orbitals than our DFT code's, gave the d states 1 to 9 points more of the valence edge, in one made the lowest empty state another band's, and moved the d states' centre up by up to 0.4 eV and the anion's p down by up to 0.6 in the five where those were compared, while another choice of orbitals often changes a share by 10 to 60% of itself."}, "notes": ["Our DFT code projects the states on free atoms' orbitals, made orthogonal by Löwdin's method, and our own script averages over energy, so counts and shares are approximate.", "A shell's centre is the mean energy of the middle 80% of its filled states, over all its element's atoms, and its marks are the means around their 10% and 90% points. Its count includes its share of the bonds, so a formally empty shell has one too.", "What a shell has below the lowest energy that is counted, as in the 2s bands of N, O and F, is left out, so its count can be short.", "Energies are from the valence-band top, and states are counted down to −12 eV, or −17 for Ge 4s. A shell may have gaps between its marks, so its centre is a mean and needn't be a level. Weight in a distant band can pull a mark far out, and the centre too.", "The U lowers the filled states of the shell that it acts on and raises the empty ones, so these figures depend on its size.", "The shares of the highest filled and the lowest empty state are means over any states that are degenerate with them. Those within 0.3 eV can differ, since a flatter band nearby can outweigh that state.", "The rest of the states lies in shells that aren't named, such as most elements' outer s, or in no orbital, as between the atoms. Most metals' empty p shells aren't projected on, so their neighbours' counts and shares take in part of that weight.", "The remaining notes are on the crystal's structure and ground state.", "In our tests on five chlorides and bromides, the gap in r²SCAN with a U was up to 1.5 eV too narrow. We have tested no fluoride, whose gap may be several eV too narrow.", "r²SCAN+U+rVV10 can choose the wrong magnetic order, or give one to a crystal that really has none."], "caution": "The crystal's structure or ground state is in some doubt; see the notes after the results.", "values": {"filled_shells": {"Cr 3d": {"electrons_per_atom": 4.3, "centre_eV": -1.55, "lower_mark_eV": -6.3, "upper_mark_eV": 0.0}, "Ge 4s": {"electrons_per_atom": 1.7, "centre_eV": -5.83, "lower_mark_eV": -10.0, "upper_mark_eV": -2.4}, "Ge 4p": {"electrons_per_atom": 1.0, "centre_eV": -5.48, "lower_mark_eV": -7.6, "upper_mark_eV": -2.4}, "F 2p": {"electrons_per_atom": 5.6, "centre_eV": -6.07, "lower_mark_eV": -8.1, "upper_mark_eV": -4.4}}, "shares_within_0.3_eV_of_the_valence_band_top_percent": {"Cr 3d": 83, "F 2p": 12, "Ge 4p": 1, "Ge 4s": 1, "the rest": 4}, "shares_within_0.3_eV_of_the_conduction_band_bottom_percent": {"Cr 3d": 72, "F 2p": 9, "Ge 4p": 9, "Ge 4s": 1, "the rest": 9}, "shares_of_the_highest_filled_state_percent": {"Cr 3d": 82, "F 2p": 12, "Ge 4p": 1, "Ge 4s": 1, "the rest": 3}, "shares_of_the_lowest_empty_state_percent": {"Cr 3d": 64, "Ge 4p": 20, "F 2p": 7, "the rest": 10}}, "structure": {"cell": {"a": 9.329, "b": 10.723, "c": 5.35, "beta": 108.26}, "sites": [["Cr", "4e", 0, 0.0852, 0.25], ["Ge", "8f", 0.1483, 0.3738, 0.1315], ["F", "8f", 0.1173, 0.3457, 0.4515], ["F", "8f", 0.1267, 0.0712, 0.6209], ["F", "8f", 0.1467, 0.1998, 0.1011]], "relaxed_in": "r²SCAN+U+rVV10 (U = 1 eV on Cr)", "starting_structure": "a calculated one from the Alexandria database"}, "ground_state": {"method": "r²SCAN+U+rVV10", "program": "our DFT code", "energy_above_hull_meV_per_atom": 176, "magnetic_order": "antiferromagnetic"}, "notes_on_the_results": {"notes": ["The remaining notes are on the crystal's structure and ground state.", "The crystal's relaxation moved far from the starting structure.", "Another structure of this formula, one from Alexandria in space group P-1, lies 45 meV per atom below the crystal.", "The electrons with a U may settle in several states, and this is the lowest that a search found in this cell."]}, "run_times": {"this_property": ["Our DFT code, r²SCAN+U+rVV10 single point with density of states (18 atoms, 80 k-points, 704-point k-mesh for the density of states, spin-polarised): 1.9 min on 16 vCPUs (AMD EPYC)."]}}